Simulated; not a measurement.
{"fragment": "CH3O", "formula": "CH3O", "covered_by": "(EtCp)*, 3 in the cell, or 1.9 a nm²", "abbreviations": {"EtCp": "ethylcyclopentadienyl, C7H9"}, "face": "Ru(0001)", "about": "Part of a network of reactions for the thermal atomic layer deposition of Ru on itself. The slab was cut from the crystal at rev-vdW-DF2's lattice (a = 2.711, c = 4.276 Å), and is 6.4 Å thick, with its lowest 50% of atoms held. In rev-vdW-DF2's tests of this slab with Cl, CO and an adatom, a finer k-mesh than the energies' moved an energy of adsorption by up to 0.01 eV (0.5%), a wider cell (where the site was the same) by 0.01 eV (0.6%), and more held layers by 0.07 eV (3.3%), where the percentages are of those energies' mean size.", "method": "Plane-wave PAW DFT in our DFT code. rev-vdW-DF2 made the structures and vibrations, from starts that learned potentials proposed, and r²SCAN+rVV10, optB88-vdW and RPBE are single points on those structures. optB88-vdW is close kin to rev-vdW-DF2, so their agreement shows little. RPBE has no dispersion, so it binds large fragments too weakly, to the slab and to each other. A star marks what is adsorbed. Energies are electronic, with no zero-point energy unless they say so. PET-MAD ran with D3 dispersion. The slab is Ru100, with its lowest 50 atoms held, in a cell of 1.59 nm² by 25 Å, with a dipole correction. Its k-mesh is 2×2 shifted for structures and 3×3 shifted for energies, which are extrapolated from a Gaussian smearing of 0.2 eV. Each energy had a search for lower electronic states. rev-vdW-DF2's also tested for a magnet, and the other methods have spin only where it found one. In a bond or a structure the slab's atoms are marked (s) and the layer's (l), and z is from the slab's highest atom under the layer alone. Atoms count as bonded within 1.22 times the sum of their covalent radii plus 0.1 Å, and hollows of different stacking aren't told apart. Wavenumbers are with the slab held still, so by the reduced mass the stretch of a bond to one of its atoms is too low, by up to about half where that atom is much the lighter. The layer is held still too, so the stretch of a heavy atom's bond to one of its light atoms can be several times too low. The layer's copies are spectators, and whatever the equation names is added to them. Every structure has that same count, which stay whole on the slab but are arranged anew, and its energy is taken against the layer alone, as its own search arranged it, which needn't be the lowest way. What is added can squeeze the spectators into the rest of a small cell, which can cost more than on a wide face at this coverage. Only a metal atom that is added, bare or in a complex, may bond to spectators, and not if one of its ligands is their like. Any other bond to one counts as another species, and so as another step. Whether such a layer would form, or last at a process's temperature, isn't tested here.", "the_layer_alone_in_rev-vdW-DF2": {"copies_by_their_bonds": {"C to 1 Ru (×4); C to 2 Ru": 2, "C to 1 Ru (×5)": 1}}, "known_errors": ["Against 9 binding energies of H, O and small molecules on Ru, Rh and Ir, derived from measurements, the mean absolute error was 0.33 eV (29% of the mean size) in rev-vdW-DF2, 0.49 (43%) in r²SCAN+rVV10, 0.33 (29%) in optB88-vdW and 0.29 (25%) in RPBE. In rev-vdW-DF2, all of them were too strong. RPBE's error is mostly that of NH₃ and two alkanes, which it binds too weakly or not at all. In rev-vdW-DF2, 7 differences between them of over 0.2 eV (0.61 on average) were 25% off, and 100% had the right sign. So rev-vdW-DF2 missed our pass mark (0.2 eV and 25%, with differences under 50% off and 85% right in sign). Trends between faces are barely tested. No measured case had a halogen, a precursor or a large ligand, or was on Mo or a compound.", "That check is of clean faces. Among spectators only two values were checked, water's binding among O on Ru and CO's barrier to burning among O on Rh (with 0.44 of a layer, against the measured 0.5), and the mean absolute error was 0.18 eV (20% of the mean size) in rev-vdW-DF2, 0.33 (37%) in r²SCAN+rVV10, 0.18 (21%) in optB88-vdW and 0.27 (30%) in RPBE. These are too few for a pass.", "A lower arrangement may exist. A fragment that is no step's reactant has seldom had such a start.", "Of 161 random states and tops on covered faces, a search twice as long from another seed found one lower by over 0.1 eV for 29 (18%), by 1.12 eV at most, and only a higher one for 25. It found one for 1 of the 2 that had none.", "In 14 random cases with no spin in the narrower cells, VASP's r²SCAN+rVV10 gave the saddles' heights over their two ends within 0.008 eV of this program's on average (1.0% of their mean size), and 0.04 eV at worst."], "search": "The learned potential PET-MAD relaxed 73 starts, and then 32 changes to the lowest. Some were set aside, as a spectator broke up (2 starts); it broke up (1 start). Another learned potential relaxed the lowest again. DFT relaxed 4 of the proposed structures.", "reaction": "CH4(g) + H2O(g) → CH3O* + 1.5 H2(g)", "its_energy_eV": {"covered": {"rev-vdW-DF2": 0.5, "r²SCAN+rVV10": 0.5, "optB88-vdW": 0.41, "RPBE": 1.48, "range": "1.07 eV, 148% of their mean size (0.09 eV without RPBE)", "signs": "agree"}, "clean": {"rev-vdW-DF2": 0.34, "r²SCAN+rVV10": 0.32, "optB88-vdW": 0.28, "RPBE": 1.18}}, "rise_from_the_clean_face_eV": {"rev-vdW-DF2": 0.16, "r²SCAN+rVV10": 0.18, "optB88-vdW": 0.13, "RPBE": 0.3, "range": "0.17 eV, 88% of their mean size (0.05 eV without RPBE)", "signs": "agree"}, "in_rev-vdW-DF2": {"bonded": "O to 3 Ru", "bonded_on_the_clean_face": "O to 3 Ru", "bonds_to_the_slab_Å": {"O5–Ru(s)": [2.19, 2.19, 2.22]}, "own_bonds_Å": {"C1–H2": 1.1, "C1–H3": 1.1, "C1–H4": 1.1, "C1–O5": 1.42}, "bader_charge_e": -0.52, "bader_charges_e": {"C1": 0.5, "H2": 0.0, "H3": 0.01, "H4": 0.02, "O5": -1.06}, "work_function_eV": {"the_layer_alone": 3.76, "with_it": 3.63}, "wavenumbers_cm-1": "83 148 184 272 281 290 1005 1118 1120 1399 1427 1436 2895 2967 2987", "to_the_nearest_spectators_Å": ["H3–H(l) 2.13", "H4–H(l) 2.26", "H2–H(l) 3.09"], "structure_Å": "C1 0.00 0.00 2.87; H2 -0.08 1.05 3.22; H3 -0.88 -0.56 3.22; H4 0.90 -0.47 3.29; O5 0.06 -0.03 1.45; Ru(s) 0.12 -1.57 -0.12; Ru(s) -1.23 0.76 -0.13; Ru(s) 1.40 0.75 -0.15; H(l) -2.86 -0.31 2.47; H(l) 2.94 -0.88 2.41; H(l) -2.91 2.07 2.54"}, "notes": ["Some of the clean face's values are from a cell of another width."], "run_times": ["a search for a fragment's layers with the learned potential PET-MAD (244 atoms): 4,527 s on 16 vCPUs (AMD EPYC).", "anneals by molecular dynamics, and relaxations with a learned potential, and not DFT (148 atoms): 138 s on one shared H100.", "relaxations with a learned potential, and not DFT, 2 runs (148 to 153 atoms): 1 to 2 s each on one shared H100.", "rev-vdW-DF2 relaxation of a slab in our DFT code, 8 runs (148 to 153 atoms): 525 to 996 s each on 16 vCPUs (AMD EPYC, Intel Xeon).", "rev-vdW-DF2 single point on a slab in our DFT code, with a search for lower electronic states, 4 runs (148 to 153 atoms): 71 to 1,211 s each on 16 vCPUs (AMD EPYC, Intel Xeon).", "a search for a fragment's poses with the learned potential PET-MAD (105 atoms): 223 s on 16 vCPUs (Intel Xeon).", "a search for a fragment's poses among spectators with the learned potential PET-MAD (153 atoms): 469 s on 16 vCPUs (Intel Xeon).", "r²SCAN+rVV10 single point on a slab in our DFT code, with a search for lower electronic states, 2 runs (148 to 153 atoms): 371 to 427 s each on 16 vCPUs (AMD EPYC).", "optB88-vdW single point on a slab in our DFT code, with a search for lower electronic states, 2 runs (148 to 153 atoms): 160 to 166 s each on 16 vCPUs (AMD EPYC).", "RPBE single point on a slab in our DFT code, with a search for lower electronic states, 2 runs (148 to 153 atoms): 97 to 267 s each on 16 vCPUs (AMD EPYC, Intel Xeon).", "rev-vdW-DF2 force constants of an adsorbate by finite differences in our DFT code (153 atoms): 1,830 s on 16 vCPUs (Intel Xeon)."]}